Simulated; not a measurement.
{"formula": "Sc6WSb2", "space_group": "P-62m", "property": "Mössbauer parameters", "of": {"nucleus": "121Sb"}, "method": {"name": "r²SCAN", "program": "dft", "known_error": "In our tests its isomer shifts missed 16 measured ones by 0.5 mm/s on average, and its quadrupole couplings missed 83 measured ones of various elements, three of them Sb's, by 10% in the median."}, "notes": ["The parameters are for atoms at rest. Velocities are for the γ ray of 37.13 keV. The coupling is eQVzz, for the ground level's tabulated quadrupole moment Q of −543 mb (Stone, IAEA, INDC(NDS)-0833, 2021).", "The isomer shift is against InSb, from the density at the nucleus by a straight line that is fitted to the measured shifts of 16 sites. In our tests that line put InSb itself at +0.47 mm/s, and not at zero. How well it ranks similar crystals hasn't been tested.", "Spin–orbit coupling is left out, which can move the gradients at and beside W and Sb. In our tests it moved some heavy elements' by next to nothing, and Bi's in Bi₂Se₃ by over half."], "values": {"sites": {"Sb": {"isomer_shift_mm_per_s": 1.76, "quadrupole_coupling_mm_per_s": -0.42, "Vzz_1e21_V_per_m2": 0.95, "asymmetry": 0, "Vzz_axis": "along c"}}}, "structure": {"cell": {"a": 7.604, "c": 4.123}, "sites": [["Sc", "3f", 0.3949, 0, 0], ["Sc", "3g", 0.7623, 0, 0.5], ["W", "1a", 0, 0, 0], ["Sb", "2d", "1/3", "2/3", 0.5]], "relaxed_in": "r²SCAN", "starting_structure": "a calculated one from the Alexandria database"}, "ground_state": {"method": "r²SCAN", "program": "dft", "energy_above_hull_meV_per_atom": 33, "magnetic_order": "none"}, "notes_on_the_results": {"notes": ["By Löwdin's projections, Sb's valence shell holds 1.58 s and 4.18 p electrons, of which the p orbital along the axis of Vzz holds 1.40 electrons, and the two across it 1.39 each on average. These counts move charge from anions to cations, so they compare only between sites with like neighbours, and to about 0.03 electron. In our tests an imbalance of under 0.2 electron followed the gradient poorly. In a few test crystals an s electron was worth about −19 mm/s of shift, and a p electron +1."]}, "run_times": {"this_property": ["r²SCAN single point with electric field gradients (9 atoms, 2,420 k-points): 19 s on 16 vCPUs (AMD EPYC).", "r²SCAN single point with electric field gradients (9 atoms, 1,296 k-points): 40 s on 4 vCPUs (AMD EPYC).", "r²SCAN single point (9 atoms, 588 k-points): 31 s on 4 vCPUs (AMD EPYC).", "Together these used 9.8 vCPU-minutes."]}}